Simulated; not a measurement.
{"formula": "MnAl", "space_group": "Pmma", "property": "altermagnetism and spin splitting", "method": {"name": "r²SCAN", "program": "dft", "known_error": "Its classing of a given order agreed with a second analysis for all 137 antiferromagnets in our tests, so it is as sure as the calculated order and structure."}, "notes": ["The remaining notes are on the crystal's structure and ground state.", "r²SCAN can give a metal moments that are too large, or that the real one lacks, and can choose the wrong order.", "r²SCAN's large moments on Mn made several metals' volumes over 5% too large in our tests."], "caution": "The crystal's structure or ground state is in some doubt; see the notes after the results.", "structure": {"cell": {"a": 13.201, "b": 2.786, "c": 4.554}, "sites": [["Mn", "2e", 0.25, 0, 0.0574], ["Mn", "4i", 0.0821, 0, 0.6861], ["Al", "2f", 0.25, 0.5, 0.5624], ["Al", "4j", 0.0836, 0.5, 0.1872]], "relaxed_in": "r²SCAN", "starting_structure": "a calculated one from the Alexandria database"}, "values": {"is_altermagnet": false, "largest_spin_moment_within_a_sphere_μB": 3.27, "best_other_order_less_best_altermagnet_meV_per_magnetic_atom": -76}, "measured": ["Measured on MnAl (τ, P4/mmm): ordered moment 1.94 μB (for Mn)."], "ground_state": {"method": "r²SCAN", "program": "dft", "energy_above_hull_meV_per_atom": 11, "magnetic_order": "antiferromagnetic"}, "notes_on_the_results": {"notes": ["In the calculated order, spins are parallel out to 2.79 Å, and opposed in all of the Mn2–Mn2 pairs at 3.59 Å and in all of the Mn1–Mn2 pairs at 3.62 Å. An element's sites are numbered as they come in the structure. The real crystal's pattern can be another.", "It isn't an altermagnet, since a translation takes one spin's atoms to the other's, which makes the two spins' bands the same at every k-point. Of the orders that were searched, the best altermagnet lies 76 meV per Mn higher. That compares the best order of each sort on the structure and k-points of the search's rougher runs, and so leaves out what each gains by relaxing.", "The remaining notes are on the crystal's structure and ground state.", "The crystal lies 11 meV per atom above another structure of this formula, one from the Materials Project in space group P4/mmm."]}}